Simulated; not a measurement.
{"formula": "SrHg2O2Cl2", "space_group": "P2_1/c", "property": "point defect", "of": {"defect": "Sr vacancy"}, "method": {"name": "DD-RSH-CAM supercell at one k-point, with the atoms held where r²SCAN left them after a search in PBEsol, and corrected for its size", "program": "VASP 6.6.1, with our DFT code for the band gap and the permittivities, and pydefect 0.10.1 for the correction"}, "notes": ["Charges from +4 to −2 were calculated, in a supercell of 56 atoms whose images lie 10.9 Å apart. There, at one mean-value k-point, away from Γ, VASP relaxed 68 defect structures with PBEsol, and then, with r²SCAN, the best at each charge that the defect held. A relaxation stops, often at its first step in the second functional, once it is predicted to gain under 4 meV more in the first or 8 meV in the second, and that gain is counted. One that runs out of steps may have up to 50 meV left. The size correction (after Kumagai and Oba) uses a static permittivity of 9.7 to 10.9 by axis.", "At a charge of 0 or above, the vacancy's holes can bond the anions around it in many ways. So further starting structures brought those anions together, or moved one towards the empty site. The most promising new structures, if any, were also relaxed in r²SCAN, and count where it finds them clearly lower. A still lower one isn't ruled out.", "Only the nearest neighbours are listed, so longer bonds may be left out.", "In our tests on nine oxides of Zn, Cd or main-group metals, DD-RSH-CAM's gap was always wider than the measured one, by 0.7 eV on average. So this gap may be too wide, and levels may lie nearer one edge or both than is given.", "The remaining notes are on the crystal's structure and ground state.", "The gap in r²SCAN is typically 20 to 30% too narrow, by our tests."], "caution": "Some of these results are doubtful; see the notes after them.", "structure": {"cell": {"a": 8.297, "b": 7.103, "c": 11.597, "beta": 122.32}, "sites": [["Sr", "4e", 0.1523, 0.1236, 0.3752], ["Hg", "4e", 0.233, 0.5629, 0.6051], ["Hg", "4e", 0.397, 0.6696, 0.3658], ["O", "4e", 0.1522, 0.6827, 0.7288], ["O", "4e", 0.3266, 0.0767, 0.9972], ["Cl", "4e", 0.0924, 0.1777, 0.6273], ["Cl", "4e", 0.4572, 0.6024, 0.1137]], "relaxed_in": "r²SCAN", "starting_structure": "a calculated one from the Materials Project"}, "values": {"host_band_gap_eV": 4.27, "stable_charges": null, "transition_levels": [{"charges": "+2/0", "above_valence_band_eV": null, "below_conduction_band_eV": null}, {"charges": "0/-2", "above_valence_band_eV": 2.27, "below_conduction_band_eV": 2.0}]}, "ground_state": {"method": "r²SCAN", "program": "our DFT code", "energy_above_hull_meV_per_atom": 0, "magnetic_order": "none"}, "notes_on_the_results": {"notes": ["VASP then ran DD-RSH-CAM on five of the defect's structures and on the perfect cell, with the atoms held. Those are the states that were stable in r²SCAN or might become so, and the hybrid hasn't tested any other charge. The valence-band top is the perfect cell's highest level, moved by r²SCAN's step from its k-point to the true top, and the gap of 4.3 eV is DD-RSH-CAM's by our DFT code. These values leave out spin–orbit coupling, which narrows the ground state's gap by 0.03 eV. DD-RSH-CAM's share of exact exchange falls from 100% at short range to 25% at long range, which is the inverse of the crystal's electronic permittivity, and is half way between at 0.4 Å.", "As the Fermi level rises through the gap, the defect's charge seems to go from +2 to 0, then −2. (+2/0) isn't settled: at a charge of +1, its electron might trap itself in so polar a crystal, and no distortion that would trap it was calculated. Whatever that state's energy, the charges +2 and 0 cross 2.03 eV above the valence-band top and 2.24 eV below the conduction-band bottom. The charge of 0 may not be stable at all, since the state at a charge of +1 may lie lower. (0/−2) lies 2.27 eV above the valence-band top and 2.00 eV below the conduction-band bottom. It takes more than one electron at once (negative U), and there the charge −1 lies 0.29 eV higher.", "Counting from the valence-band top, the study from r²SCAN's energies, in HSE06's gap of 3.1 eV, has (+2/0) unsettled at 0.93 eV; (0/−1) unsettled at 1.20 eV; (−1/−2) at 1.43 eV. That puts (−1/−2) 1.65 eV below HSE06's conduction-band bottom. That study's energy at a charge of −1 isn't plain r²SCAN's, whose self-interaction tends to spread a carrier. The trapped hole's energy is taken from its orbital, as calculated in the same structure without that carrier.", "At a charge of −2, its 3 nearest O (at first 2.54 to 2.76 Å away) move by 0.1 to 0.3 Å outwards, and its 3 nearest Cl (at first 2.94 to 3.02 Å away) move about 0.1 Å outwards. At a charge of 0, one Cl atom nearby moves 2.3 Å towards the site, and then has 1 O at 1.69 Å. At a charge of +2, one Cl atom nearby moves 3.5 Å, into the empty site, and then has 2 O at 1.59 to 1.63 Å.", "At a charge of +2, DD-RSH-CAM leaves a force of 2.1 eV/Å, net of any in the perfect cell, on an atom, so that state might gain up to some tenths of an eV by relaxing. With self-interaction taken out, the study in r²SCAN traps a hole 1.43 eV from the valence-band top, at a charge of −1. Methods can differ by half an eV or more on such a carrier, even on one structure.", "The study in r²SCAN has these doubts, which the hybrid hasn't tested. With the Fermi level at the valence-band top, Hg on Sr's site and a distant vacancy of Hg together cost 0.6 eV less, so there this vacancy may turn into such a pair."], "on_the_method": {"known_error": "This sort of defect wasn't checked systematically, but donors' levels deeper than 0.1 eV were 0.4 eV from measured ones on average, and anion vacancies' 0.2 eV."}}, "run_times": {"this_property": ["Our DFT code, r²SCAN DFPT permittivity and Born charges with their ground state (28 atoms, 36 k-points, further k-points of its own for the field's response): 58 s on 16 vCPUs (AMD EPYC 9R45).", "Our DFT code, RPA@r²SCAN dielectric matrix at one q-point with its ground state (28 atoms, 2 k-points, 2,409 empty bands, 100 eV screening cutoff): 2.4 min on 16 vCPUs (AMD EPYC).", "Our DFT code, DD-RSH-CAM single point (28 atoms, 18 k-points): 2.5 min on 32 vCPUs (Intel Xeon).", "Our DFT code, DD-RSH-CAM's screened stand-in single point with band energies (28 atoms, 18 k-points, bands at 1 k-point): 2.3 min on 32 vCPUs (AMD EPYC).", "Our DFT code, r²SCAN single point (28 atoms, 18 k-points): 21 s on 4 vCPUs (Intel Xeon).", "Our DFT code, HSE06 single point with band energies (28 atoms, 18 k-points, bands at 1 k-point): 3.6 min on 32 vCPUs (Intel Xeon).", "Our DFT code, r²SCAN single point with band energies (28 atoms, 36 k-points, bands at 4 k-points): 13 s on 16 vCPUs (AMD EPYC).", "Our DFT code, r²SCAN DFPT Γ-point phonons, permittivity and Born charges with their ground state (28 atoms, 36 k-points, further k-points of its own for the field's response): 4.4 min on 16 vCPUs (Intel Xeon).", "pydefect, finite-size charge corrections, 65 runs: 2 to 4 s each on 4 vCPUs, summing to 2.4 min.", "Its runs, timed or not, include those on the perfect crystal, and the semilocal search for the defect's structures."]}}